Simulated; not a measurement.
{"formula": "Tl5IBr4", "space_group": "I4/mmm", "property": "effective masses", "method": {"name": "r²SCAN+rVV10 without spin–orbit coupling or phonons, as the bare bands' conductivity masses, averaged over each edge's carriers at 300 K", "program": "The DFT code and BoltzTraP2 26.3.1", "known_error": "Without spin–orbit coupling, masses in compounds of Tl, Pb, Bi, Po or At can be far off, and in our tests on two lead chalcogenides were about four times the measured ones or more."}, "notes": ["A carrier's mass is the harmonic mean over directions.", "The distance to the next band is the least at one k-point, among the states within 0.1 eV of the edge.", "Spin–orbit coupling on its heavy atoms can change the masses markedly.", "Values are capped at 50 mₑ. A heavier mass is only rough, and the interpolation's noise can make it far too light.", "Coordinates of k are in the reciprocal axes of the conventional cell.", "The remaining notes are on the crystal's structure and ground state.", "Without spin–orbit coupling, the gap in r²SCAN+rVV10 of a halide of Tl or Pb is typically about 10% too narrow.", "With spin–orbit coupling a gap in r²SCAN+rVV10 is usually too narrow, so it needn't be nearer the real one than the gap without."], "structure": {"cell": {"a": 4.726, "c": 33.324}, "sites": [["Tl", "2a", 0, 0, 0], ["Tl", "4e", 0, 0, 0.1995], ["Tl", "4e", 0, 0, 0.3963], ["I", "2b", 0, 0, 0.5], ["Br", "4e", 0, 0, 0.1], ["Br", "4e", 0, 0, 0.2976]], "relaxed_in": "r²SCAN+rVV10", "starting_structure": "a calculated one from the Alexandria database"}, "values": {"electron_mass_mₑ": 0.39, "electron_masses_by_direction_mₑ": {"in the ab plane": 0.34, "along c": 0.57}, "electron_density_of_states_mass_mₑ": 0.88, "effective_density_of_conduction_states_at_300_K_per_cm3": 2.1e+19, "conduction_bottom_at": "zone-boundary point k = (0.5, 0, 0.5)", "distance_to_the_next_conduction_band_eV": 0.1, "hole_mass_mₑ": 0.39, "hole_masses_by_direction_mₑ": {"in the ab plane": 0.26, "along c": "over 50"}, "hole_density_of_states_mass_mₑ": 1.2, "effective_density_of_valence_states_at_300_K_per_cm3": 3.2e+19, "valence_top_at": "zone-boundary point k = (0.5, 0, 0.5)", "distance_to_the_next_valence_band_eV": 0.52}, "ground_state": {"method": "r²SCAN+rVV10", "program": "dft", "energy_above_hull_meV_per_atom": 39, "magnetic_order": "none"}, "notes_on_the_results": {"notes": ["Holes, whose edge lies at the zone-boundary point k = (0.5, 0, 0.5): 0.26 mₑ in the ab plane and 71 along c, with a harmonic mean of 0.39. Their density-of-states mass, with all bands and valleys, is 1.18 mₑ. At the edge's own wavevector, the next band lies 0.57 eV lower. Among the states within 0.1 eV of the edge, that vertical distance falls to about 0.52 eV.", "The remaining notes are on the crystal's structure and ground state.", "Another structure of this formula, one from Alexandria in space group C2/m, lies 8 meV per atom below the crystal."]}, "run_times": {"this_property": ["r²SCAN+rVV10 single point with band energies (10 atoms, 25 k-points, bands at 22 k-points): 12 s on 4 vCPUs (Intel Xeon).", "r²SCAN+rVV10 single point with band energies, 5 runs (10 atoms, 25 k-points): from 11 s to 18 s (both of those: bands at 320 k-points) on 16 vCPUs, summing to 67 s.", "BoltzTraP2, band interpolation and Boltzmann transport (10 atoms, 4 bands, 347 irreducible k-points): 5 s on 4 vCPUs (AMD EPYC).", "Together these used 19 vCPU-minutes."]}}